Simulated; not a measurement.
{"formula": "AgF3", "space_group": "Pnma", "property": "orbital make-up of the electronic states", "method": {"name": "r²SCAN, with Löwdin's projections of the states", "program": "our DFT code", "known_error": "In our tests on 61 crystals, our DFT code and VASP agreed within 0.05 eV on a centre and 1 point on a share nine times in ten, but another choice of orbitals often changes a share by 10 to 60% of itself, and typically moves a centre by 0.1 eV, or by 0.3 for an early metal's d and 0.7 for a metal's p."}, "notes": ["Our DFT code projects the states on free atoms' orbitals, made orthogonal by Löwdin's method, and our own script averages over energy, so counts and shares are approximate.", "A shell's centre is the mean energy of the middle 80% of its filled states, over all its element's atoms, and its marks are the means around their 10% and 90% points. Its count includes its share of the bonds, so a formally empty shell has one too.", "What a shell has below the lowest energy that is counted, as in the 2s bands of N, O and F, is left out, so its count can be short.", "Energies are from the valence-band top, and states are counted down to −12 eV. A shell may have gaps between its marks, so its centre is a mean and needn't be a level. Weight in a distant band can pull a mark far out, and the centre too.", "The shares of the highest filled and the lowest empty state are means over any states that are degenerate with them. Those within 0.3 eV can differ, since a flatter band nearby can outweigh that state.", "The rest of the states lies in shells that aren't named, such as most elements' outer s, or in no orbital, as between the atoms. Most metals' empty p shells aren't projected on, so their neighbours' counts and shares take in part of that weight.", "The remaining notes are on the crystal's structure and ground state.", "r²SCAN can choose the wrong magnetic order, or give one to a crystal that really has none."], "caution": "The crystal's structure or ground state is in some doubt; see the notes after the results.", "structure": {"cell": {"a": 5.692, "b": 7.921, "c": 5.509}, "sites": [["Ag", "4a", 0, 0, 0], ["F", "4c", 0.0149, 0.25, 0.0894], ["F", "8d", 0.2076, 0.0446, 0.7047]], "relaxed_in": "r²SCAN", "starting_structure": "a calculated one from the Alexandria database"}, "values": {"filled_shells": {"Ag 4d": {"electrons_per_atom": 8.8, "centre_eV": -3.59, "lower_mark_eV": -6.0, "upper_mark_eV": -0.9}, "F 2p": {"electrons_per_atom": 5.6, "centre_eV": -2.7, "lower_mark_eV": -5.4, "upper_mark_eV": -1.0}}, "shares_within_0.3_eV_of_the_valence_band_top_percent": {"F 2p": 54, "Ag 4d": 43, "the rest": 3}, "shares_within_0.3_eV_of_the_conduction_band_bottom_percent": {"Ag 4d": 51, "F 2p": 45, "the rest": 4}, "shares_of_the_highest_filled_state_percent": {"F 2p": 56, "Ag 4d": 42, "the rest": 2}, "shares_of_the_lowest_empty_state_percent": {"Ag 4d": 52, "F 2p": 42, "the rest": 6}}, "ground_state": {"method": "r²SCAN", "program": "our DFT code", "energy_above_hull_meV_per_atom": 0, "magnetic_order": "antiferromagnetic"}, "notes_on_the_results": {"notes": ["The remaining notes are on the crystal's structure and ground state.", "Without a U, the gap in r²SCAN of a compound with moments on an open d shell can be several times too narrow."]}, "run_times": {"this_property": ["Our DFT code, r²SCAN single point with density of states (16 atoms, 120 k-points, 700-point k-mesh for the density of states, spin-polarised): 69 s on 16 vCPUs (AMD EPYC)."]}}